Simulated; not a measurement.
{"formula": "Sc3V2Si3", "space_group": "P6_3/mcm", "property": "Bader charges", "method": {"name": "r²SCAN, with Bader's analysis of the density", "program": "our DFT code", "known_error": "In our tests on over 100 crystals, our DFT code's and VASP's mean charges of an element differed by 0.01 e in the median, and by about 0.3 e at most, in perchlorates, where our DFT code's match a calculation with all the electrons."}, "notes": ["A Bader charge is not an oxidation state: in a salt it's usually smaller, and in an alloy it also counts how the atoms share the space.", "Our own script averages the atoms' charges, and gives any maximum of the density on a bond between two like atoms of a non-metal or metalloid to those atoms.", "Electrons between the atoms, as in an electride, count as an atom's unless the density has a maximum there."], "caution": "The crystal's structure or ground state is in some doubt; see the notes after the results.", "values": {"mean_charges_e": {"Sc": 1.37, "V": 0.75, "Si": -1.75}, "mean_basin_volumes_Å3": {"Sc": 11.9, "V": 12.2, "Si": 23.3}, "electrons_outside_the_atoms_per_formula_unit": 0.38}, "structure": {"cell": {"a": 7.668, "c": 5.23}, "sites": [["Sc", "6g", 0.2448, 0, 0.25], ["V", "4d", "1/3", "2/3", 0], ["Si", "6g", 0.5977, 0, 0.25]], "relaxed_in": "r²SCAN", "starting_structure": "a calculated one from the Materials Project"}, "ground_state": {"method": "r²SCAN", "program": "our DFT code", "energy_above_hull_meV_per_atom": 25, "magnetic_order": "antiferromagnetic"}, "notes_on_the_results": {"notes": ["The density has maxima away from the nuclei, whose 0.38 electrons per formula unit belong to no atom.", "The basins leave out 2% of the cell, where the density is under 0.001 electrons per bohr³ or belongs to no atom.", "The remaining notes are on the crystal's structure and ground state.", "Only some starts reach its moments, and DFT often gives such a metal moments that the real one lacks, so this one's may not be real.", "In its magnetic order, a distortion shifts atoms by up to 0.01 Å, which is averaged out in the structure that is given."]}, "run_times": {"this_property": ["Our DFT code, r²SCAN single point with Bader charges (32 atoms, 180 k-points, spin-polarised): 77 s on 16 vCPUs (AMD EPYC)."]}}